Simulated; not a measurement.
{"material": "amorphous SiO₂/largely crystalline HfO₂ with an oxide layer of 75% Tm and 25% In", "family": "dipole layers between amorphous silica and largely crystalline hafnia", "design": {"dopant": "Tm", "codopant": "In", "share": 25}, "added_cations_1e14_per_cm2": {"In": 1.81, "Tm": 5.44}, "method": "Learned potentials made this structure. NEP89 quenched the two films, and PET-MAD relaxed them, and then, with every mass set to 25 u, melted the middle of the stack at 5000 K, held it at 3200 K for 4.5 ps, cooled it to 1400 K in 9 ps and then to 100 K, and relaxed it. r²SCAN in our DFT code at 500 eV (PAW, Γ point, dipole correction) then relaxed it for up to 12 steps, towards 0.12 eV/Å. Atoms tagged 0 stayed where the potentials put them, and those tagged 2 moved as one body. The undoped stacks' and crystalline oxides' values were calculated beforehand in our DFT code, with the same PAW files. A threshold shift is the vacuum step of a blank, which is the same stack with a layer of HfO₂, less this stack's. The learned potential is poor for open 4f shells, so it melted Lu in place of Tm, and only the DFT relaxation tells the two apart. There Tm is trivalent, with its 4f electrons held in the core, so their levels are left out of the gap.", "check_against_measurements": "This method missed its check: for six elements, differences between mean shifts were 0.32 V off, where 0.25 was allowed and predicting no change gives 0.44. That supports a large change's direction, and not its size. The other quantities are unchecked. No measured shift was compared for In. No measured shift was compared for Tm.", "limits": "There is no silicon channel, gate metal or fixed charge, and the layer was put at the interface by hand. The potentials have no explicit long-range electrostatics. PET-MAD's energies favour large dipoles more than r²SCAN's do, so it probably exaggerates differences between layers. The slab's free faces can set its gap. The melt's height is fixed by an assumed volume for each oxide, which the added thickness mostly repeats.", "note": "This is one small glass. Its step scatters from glass to glass by 0.6 to 1.2 V, depending on the layer, so only the mean of many is a prediction. A state's shares are as our DFT code divides it among the atoms, and another division would give other shares.", "caution": "Some of these results are doubtful; see the notes after them.", "zero_of_the_shifts": "The blank only adds HfO₂ to HfO₂, which should shift nothing, yet its vacuum step lies 0.26 ± 0.05 V from that of the stack with no layer, for an unknown cause. So the zero of these shifts is unsure by about that much, and those from the blank were mostly more negative than the measured ones. This layer's mean shift is negative from the blank and positive from the stack with no layer, so the calculation doesn't show which way it moves a threshold.", "threshold_shift_of_all_cells_V": {"mean": -0.171, "standard_error": 0.075, "cells": 128, "mean_from_the_stack_with_no_layer": 0.094}, "r2SCAN": {"vacuum_step_hafnia_less_silica_eV": 0.275, "slab_gap_eV": 2.457, "highest_filled_state_shares": {"O": 0.94, "Si": 0.0, "Hf": 0.05, "Tm": 0.01, "In": 0.0}, "lowest_empty_state_shares": {"O": 0.55, "Si": 0.05, "Hf": 0.01, "Tm": 0.04, "In": 0.35}, "threshold_shift_V": -1.799, "largest_force_left_eV_per_angstrom": 0.069, "dopants": {"In": {"effective_coordination_number": 3.96, "oxygen_bond_angstrom": 2.105, "share_of_its_oxygens_on_Si": 0.57, "share_of_its_oxygens_on_Hf": 0.43}, "Tm": {"effective_coordination_number": 5.48, "oxygen_bond_angstrom": 2.214, "share_of_its_oxygens_on_Si": 0.35, "share_of_its_oxygens_on_Hf": 0.68}}, "Si_O_Si_bridges": 40, "oxygens_on_one_Si": 16, "O_O_bonds": 0}, "structure_from_the_learned_potentials": {"cell_angstrom": [10.5, 10.5, 29.0], "elements": "O Si Si O O O Si O O O O Si O Si Si O Si Si O O O Si Si O O O O O O O O O Si O O O Si Si O O O Si O O O O Si O Si O Si O O O O Si O O Si Si O O Si Si O O Si O Si O O O Hf O O Hf O O Hf O O O Hf Hf Hf O O Hf O O Hf O O Hf O O O Hf O O O O O O Hf Hf O O O O O O O O O O O Hf Hf O O O O O O Hf Hf O O Hf O O Hf Hf Hf O O O O Hf O Hf Hf Hf Tm O In O Tm O Tm Tm O O O In O Tm Tm O O O O O", "tags": "11011110011110101111101110110111100101000000001100000110011111001001000012212211222112212211122211111112211121121222122111212212221122222111122111111111111111111111", "positions_angstrom": [[1.604, 2.769, 9.858], [1.909, 8.334, 9.455], [0.545, 3.571, 8.873], [3.191, 4.033, 11.81], [10.151, 4.34, 9.978], [7.64, 4.463, 14.42], [6.838, 3.236, 15.138], [4.433, 6.752, 5.286], [5.133, 9.379, 5.782], [9.182, 9.68, 10.96], [4.866, 5.494, 9.53], [9.447, 5.516, 10.826], [8.585, 0.166, 13.262], [8.955, 9.348, 6.923], [7.868, 0.381, 14.704], [5.259, 4.156, 5.342], [0.695, 7.472, 12.148], [8.776, 9.222, 12.505], [5.126, 6.07, 13.418], [5.009, 9.974, 10.702], [8.274, 5.218, 11.832], [8.358, 6.497, 8.176], [3.464, 10.317, 11.129], [5.503, 3.037, 14.25], [6.768, 2.445, 12.082], [4.256, 7.725, 7.723], [8.942, 6.592, 9.683], [0.159, 6.015, 11.798], [6.817, 6.023, 8.1], [1.447, 2.268, 12.619], [10.183, 8.449, 12.972], [7.494, 8.311, 12.878], [5.849, 0.119, 9.466], [9.848, 2.943, 7.899], [9.446, 10.3, 8.137], [2.661, 9.712, 9.883], [4.066, 5.213, 5.72], [2.348, 2.727, 11.339], [5.896, 3.523, 7.752], [5.955, 1.586, 5.827], [10.474, 4.151, 5.609], [6.244, 3.152, 6.206], [1.408, 8.662, 7.96], [2.59, 8.597, 5.719], [10.284, 9.016, 5.997], [8.441, 7.936, 7.496], [7.16, 2.413, 10.513], [9.137, 3.655, 17.816], [6.064, 0.06, 6.44], [7.864, 3.404, 6.02], [1.165, 8.214, 6.426], [2.559, 4.74, 5.272], [1.379, 4.453, 7.776], [8.497, 1.578, 10.054], [3.471, 1.481, 11.229], [1.242, 4.994, 6.224], [0.971, 6.608, 6.255], [2.657, 6.866, 9.438], [1.229, 4.268, 16.12], [8.7, 10.482, 9.633], [5.918, 1.677, 9.832], [6.991, 3.984, 9.997], [9.262, 3.897, 6.684], [3.867, 6.323, 8.513], [7.235, 9.826, 9.433], [5.434, 0.229, 7.94], [4.122, 8.143, 6.125], [0.924, 8.172, 10.71], [6.134, 4.733, 8.814], [9.126, 5.378, 7.326], [7.634, 10.082, 6.283], [3.843, 5.244, 7.319], [1.788, 1.884, 14.525], [5.602, 7.724, 21.911], [5.601, 10.448, 21.717], [0.255, 2.442, 18.339], [9.101, 7.724, 21.909], [7.353, 5.238, 23.672], [10.46, 10.086, 16.611], [7.295, 6.402, 20.035], [9.104, 10.447, 21.718], [0.351, 2.797, 23.722], [9.102, 3.945, 23.299], [0.499, 7.297, 18.073], [7.399, 2.393, 18.157], [3.851, 5.239, 23.672], [9.1, 2.474, 21.909], [4.851, 10.312, 16.389], [3.851, 8.047, 23.724], [7.351, 2.796, 23.728], [8.96, 10.327, 19.635], [0.485, 3.688, 19.855], [5.524, 6.37, 18.135], [9.103, 9.194, 23.301], [0.352, 8.046, 23.724], [0.352, 10.489, 23.675], [7.314, 7.07, 16.065], [2.194, 4.914, 19.523], [7.844, 1.94, 15.178], [4.356, 8.613, 15.207], [3.886, 3.894, 19.399], [7.332, 9.116, 19.589], [0.358, 0.926, 20.019], [0.35, 5.239, 23.672], [2.102, 3.944, 23.299], [7.16, 7.537, 18.222], [3.414, 10.076, 17.625], [0.954, 0.141, 14.811], [7.351, 10.487, 23.675], [3.911, 1.124, 20.042], [5.886, 1.076, 17.693], [9.103, 5.198, 21.715], [3.777, 6.356, 20.12], [2.102, 10.447, 21.717], [5.602, 5.198, 21.716], [5.602, 2.473, 21.912], [7.349, 1.155, 19.996], [5.602, 3.945, 23.299], [7.351, 6.609, 22.199], [0.228, 5.526, 16.107], [8.975, 6.48, 17.99], [0.36, 6.335, 19.928], [2.102, 2.473, 21.91], [6.722, 3.702, 16.676], [3.852, 2.797, 23.725], [3.851, 1.358, 22.2], [5.444, 5.051, 19.654], [7.352, 8.046, 23.726], [2.101, 5.198, 21.716], [2.102, 9.194, 23.3], [7.058, 3.795, 19.479], [9.066, 1.12, 18.022], [0.351, 6.608, 22.198], [5.602, 9.195, 23.301], [0.35, 1.358, 22.199], [2.101, 7.725, 21.908], [3.852, 10.488, 23.676], [1.235, 0.772, 17.681], [3.624, 1.043, 14.885], [2.322, 10.428, 19.46], [4.064, 9.111, 19.955], [7.351, 1.359, 22.201], [3.851, 6.609, 22.198], [5.529, 10.367, 19.539], [6.538, 4.596, 12.609], [0.474, 2.818, 15.742], [3.151, 5.414, 13.356], [1.673, 8.605, 19.045], [8.59, 5.286, 16.232], [9.71, 9.032, 18.244], [3.756, 7.761, 18.406], [9.065, 5.003, 19.624], [2.232, 6.261, 17.95], [1.701, 3.801, 17.621], [3.256, 9.892, 12.653], [6.166, 7.673, 14.438], [5.71, 8.966, 17.686], [5.065, 1.241, 13.221], [2.35, 8.965, 14.491], [8.63, 9.994, 15.777], [0.995, 8.419, 16.261], [2.003, 7.227, 13.133], [2.371, 4.222, 14.911], [6.25, 0.031, 14.581]]}, "structure_after_r2SCAN": {"cell_angstrom": [10.5, 10.5, 29.0], "elements": "O Si Si O O O Si O O O O Si O Si Si O Si Si O O O Si Si O O O O O O O O O Si O O O Si Si O O O Si O O O O Si O Si O Si O O O O Si O O Si Si O O Si Si O O Si O Si O O O Hf O O Hf O O Hf O O O Hf Hf Hf O O Hf O O Hf O O Hf O O O Hf O O O O O O Hf Hf O O O O O O O O O O O Hf Hf O O O O O O Hf Hf O O Hf O O Hf Hf Hf O O O O Hf O Hf Hf Hf Tm O In O Tm O Tm Tm O O O In O Tm Tm O O O O O", "tags": "11011110011110101111101110110111100101000000001100000110011111001001000012212211222112212211122211111112211121121222122111212212221122222111122111111111111111111111", "positions_angstrom": [[1.646, 2.766, 9.766], [1.945, 8.362, 9.44], [0.545, 3.571, 8.873], [3.348, 4.086, 11.63], [10.187, 4.345, 9.995], [7.606, 4.726, 14.167], [6.812, 3.514, 14.898], [4.433, 6.752, 5.286], [5.133, 9.379, 5.782], [9.306, 9.713, 10.877], [4.873, 5.496, 9.529], [9.528, 5.592, 10.786], [8.654, 0.347, 13.055], [8.955, 9.348, 6.923], [7.874, 0.639, 14.451], [5.259, 4.156, 5.342], [0.729, 7.563, 12.14], [8.839, 9.344, 12.421], [5.131, 6.3, 13.15], [5.043, 10.02, 10.69], [8.292, 5.393, 11.715], [8.358, 6.497, 8.176], [3.478, 10.371, 11.026], [5.468, 3.316, 14.014], [6.858, 2.558, 12.024], [4.256, 7.725, 7.723], [9.071, 6.646, 9.61], [0.239, 6.09, 11.755], [6.817, 6.023, 8.1], [1.511, 2.421, 12.476], [10.194, 8.524, 12.943], [7.515, 8.493, 12.721], [5.886, 0.142, 9.461], [9.848, 2.943, 7.899], [9.446, 10.3, 8.137], [2.748, 9.737, 9.75], [4.066, 5.213, 5.72], [2.436, 2.804, 11.213], [5.896, 3.523, 7.752], [5.955, 1.586, 5.827], [10.474, 4.151, 5.609], [6.244, 3.152, 6.206], [1.408, 8.662, 7.96], [2.59, 8.597, 5.719], [10.284, 9.016, 5.997], [8.441, 7.936, 7.496], [7.244, 2.447, 10.476], [9.192, 3.97, 17.494], [6.064, 0.06, 6.44], [7.864, 3.404, 6.02], [1.165, 8.214, 6.426], [2.559, 4.74, 5.272], [1.379, 4.453, 7.776], [8.564, 1.613, 10.01], [3.52, 1.537, 11.074], [1.242, 4.994, 6.224], [0.971, 6.608, 6.255], [2.664, 6.871, 9.436], [1.257, 4.52, 15.802], [8.745, 10.514, 9.613], [5.99, 1.7, 9.821], [7.044, 4.014, 9.952], [9.262, 3.897, 6.684], [3.867, 6.323, 8.513], [7.273, 9.864, 9.44], [5.434, 0.229, 7.94], [4.122, 8.143, 6.125], [0.986, 8.267, 10.708], [6.134, 4.733, 8.814], [9.126, 5.378, 7.326], [7.634, 10.082, 6.283], [3.843, 5.244, 7.319], [1.829, 2.082, 14.388], [5.703, 8.093, 21.576], [5.702, 10.816, 21.383], [0.327, 2.769, 18.008], [9.202, 8.092, 21.575], [7.454, 5.606, 23.337], [10.452, 10.409, 16.361], [7.395, 6.756, 19.7], [9.205, 10.816, 21.383], [0.452, 3.166, 23.387], [9.203, 4.314, 22.964], [0.568, 7.656, 17.838], [7.472, 2.712, 17.862], [3.952, 5.607, 23.338], [9.201, 2.842, 21.575], [4.938, 10.608, 16.125], [3.952, 8.415, 23.39], [7.452, 3.165, 23.393], [9.036, 10.675, 19.339], [0.565, 4.033, 19.513], [5.627, 6.705, 17.802], [9.204, 9.563, 22.966], [0.453, 8.415, 23.389], [0.454, 10.857, 23.34], [7.395, 7.357, 15.782], [2.283, 5.256, 19.203], [7.81, 2.205, 14.9], [4.411, 8.82, 15.037], [3.971, 4.251, 19.039], [7.418, 9.467, 19.294], [0.449, 1.28, 19.676], [0.452, 5.607, 23.338], [2.203, 4.313, 22.964], [7.27, 7.872, 17.927], [3.444, 10.351, 17.265], [0.952, 0.365, 14.564], [7.452, 10.856, 23.34], [4.01, 1.472, 19.689], [5.959, 1.384, 17.391], [9.204, 5.566, 21.38], [3.87, 6.703, 19.779], [2.204, 10.816, 21.383], [5.703, 5.567, 21.381], [5.703, 2.842, 21.577], [7.454, 1.516, 19.673], [5.703, 4.313, 22.964], [7.452, 6.978, 21.864], [0.289, 5.776, 15.651], [9.084, 6.786, 17.658], [0.45, 6.678, 19.642], [2.203, 2.841, 21.575], [6.719, 3.992, 16.422], [3.953, 3.166, 23.39], [3.952, 1.726, 21.866], [5.53, 5.395, 19.324], [7.453, 8.415, 23.391], [2.202, 5.567, 21.381], [2.203, 9.563, 22.965], [7.142, 4.14, 19.162], [9.152, 1.426, 17.683], [0.452, 6.977, 21.863], [5.704, 9.563, 22.966], [0.451, 1.727, 21.864], [2.202, 8.093, 21.573], [3.953, 10.857, 23.341], [1.31, 1.106, 17.319], [3.665, 1.254, 14.652], [2.417, 10.777, 19.138], [4.136, 9.466, 19.618], [7.452, 1.727, 21.866], [3.952, 6.978, 21.863], [5.622, 10.691, 19.246], [6.485, 4.781, 12.361], [0.468, 3.065, 15.523], [3.212, 5.553, 13.145], [1.745, 8.96, 18.765], [8.671, 5.581, 15.904], [9.748, 9.343, 17.991], [3.843, 8.085, 18.058], [9.148, 5.319, 19.302], [2.284, 6.602, 17.62], [1.774, 4.132, 17.298], [3.177, 9.969, 12.516], [6.153, 7.882, 14.23], [5.798, 9.288, 17.41], [5.063, 1.494, 12.989], [2.376, 9.161, 14.391], [8.603, 10.275, 15.564], [0.98, 8.714, 16.037], [2.05, 7.35, 13.086], [2.424, 4.356, 14.636], [6.27, 0.264, 14.283]]}, "notes_on_the_results": {"known_limit": "Where our DFT code holds a lanthanide's 4f shell in the core, it uses pslibrary's PAW files with an added f projector. That projector was set by agreement with VASP, so a repeat in VASP isn't wholly independent. "}, "run_times": ["melt and quench of 2 cells with the learned potential PET-MAD, 64 runs (164 atoms): 2,062 to 6,628 s each on 4 vCPUs (AMD EPYC, Intel Xeon).", "r²SCAN relaxation in our DFT code, 128 runs (164 atoms): 166 to 1,168 s each on 16 vCPUs (AMD EPYC, Intel Xeon).", "HSE06 single point in our DFT code, 4 runs (164 atoms): 522 to 1,091 s each on 16 vCPUs (AMD EPYC, Intel Xeon)."]}